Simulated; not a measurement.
{"material": "amorphous Al₂SiO₅", "defect": "interstitial N", "method": "These results are calculated by density functional theory, in the hybrid HSE06 unless a key names another functional. The film is modelled by 6 periodic cells, with no surface, which were chosen from 8 for a low energy, a wide gap and few dangling bonds. First the learned potential PET-MAD-S 1.6 quenched them from the melt at about 70 K/ps, with springs to keep hot anions from pairing. r²SCAN then aged each by keeping whichever of over 100 local disturbances lowered it, and r²SCAN+rVV10 relaxed it to zero stress. Plain r²SCAN then relaxed its atoms once more. Each site is a random hollow of a cell. The film only relaxes about the defect, and isn't melted or annealed with it, so an impurity that was there during growth may be bonded otherwise. The search can move the defect by a bond or more, and to another place at each charge. Our plane-wave PAW DFT code relaxed each charge at fixed volume and spin, first in r²SCAN (500 eV) from distorted starts and from the neighbouring charges' structures, and then in HSE06 (450 eV) from the best of those, at the k-point (¼, ¼, ¼), with Γ too for the band edges. Spin–orbit coupling and zero-point motion are left out. Charged cells have Kumagai and Oba's correction, and vertical levels that of Gake et al., both in our own code, with the film's dielectric constants from perturbation theory in r²SCAN, at Γ in one to three of its cells.", "known_error": "In our tests, mostly on vacancies, H and main-group guests in oxides and nitrides, a site's thermodynamic level in HSE06 moved by 0.05 eV in VASP at the same structures (root mean square), by 0.2 in a cell four times as large, and by 0.2 with 60% more starts, which moved a mean of six sites by 0.1. Most hardly moved, and a few by 1 eV or more. Those starts moved HSE06's vertical levels by 0.4 eV, and formation energies in both HSE06 and r²SCAN by 0.2, apart from two sites in Si₃N₄. Where we compared them, HSE06's gaps of such cells lay from about 1.5 eV under measured ones (SiO₂ and AlN) to about 1 over (Nb₂O₅), so whether a level near an edge is in a real film's gap isn't settled.", "check_against_measurements": "In HSE06, eleven vertical levels in amorphous oxides were 0.9 eV from measured absorption, photoemission and detrapping energies (root mean square), which misses our bar of 0.6, though an absorption also has the attraction that these leave out. The error in a change was 1.2 eV, against 2.1 for predicting none. HSE06's thermodynamic levels in two silicate glasses failed against redox potentials in melts: under 80% of pairs were in order, and changes were worse than predicting none. A melt compensates each charge and these cells don't, and the errors follow the defect's charge, by about 1 eV for each unit.", "warnings": ["Some of these results are doubtful; see the notes after them."], "definitions": "A level is the Fermi level at which two relaxed charges are equal in energy, whatever barrier lies between them. A vertical level keeps the atoms of its first charge, and has no attraction between electron and hole. Each method's edges are its own highest filled and lowest empty levels of the same cell with nothing added. They can be tail states, and they and the film's own traps can lie on the miscoordinated atoms that a fast quench leaves. U is the level at which a charge gains an electron less that at which it loses one. It is given only at sites where every carrier is on or beside the defect, so its mean needn't be the difference of the mean levels. A carrier counts as spread if under about half of it lies in a sphere of 15 atoms' volume. So small a cell can't hold a shallow, hydrogen-like state. A state with no unpaired electron is spin-restricted. Each method has its own state of each charge, which is the lowest that it found, except that one with a spread carrier has to be 0.7 eV lower to count, and one with a carrier trapped elsewhere 0.5 eV. Charges that weren't tried can be lower, as the film itself can trap further carriers. A bond is any contact within 0.45 Å of the covalent radii's sum that no third atom bridges at over 80°. Formation energies have the Fermi level at the method's own valence edge, and exchange atoms with N₂ molecules. They leave out what the glass itself gained, where undoing the defect shows a gain. An atom's spin or share is that in its Voronoi cell.", "charges_tried": ["+1", "0", "−1", "−2"], "charges_left_out_as_too_large_for_the_cell": ["−3"], "site": "2 of 6", "place_angstrom": [3.86, 7.38, 4.06], "the_host_cells_atoms_by_number_of_bonds_in_r2scan": {"Al": {"4": 16, "5": 11, "6": 1}, "O": {"2": 30, "3": 38, "4": 2}, "Si": {"4": 13, "5": 1}}, "structure_before_relaxing_made_from_the_r2scan_host": {"lattice_angstrom": [[11.079, -0.088, 0.298], [-0.092, 10.997, 0.283], [0.301, 0.283, 11.0]], "positions_angstrom": {"Al1": [8.32, 9.48, 2.45], "Al2": [10.05, 2.22, 4.57], "Al3": [3.9, 4.94, 5.6], "Al4": [10.62, 6.99, 7.63], "Al5": [1.14, 9.15, 8.44], "Al6": [11.02, 3.93, 8.86], "Al7": [6.73, 7.76, 1.26], "Al8": [3.5, 9.99, 9.4], "Al9": [7.45, 3.25, 11.13], "Al10": [9.58, 10.1, 8.43], "Al11": [2.56, 9.08, 6.22], "Al12": [9.04, 7.84, 9.87], "Al13": [9.25, 2.22, 7.67], "Al14": [9.83, 6.77, 1.88], "Al15": [8.51, 3.86, 2.86], "Al16": [9.54, 1.32, 1.43], "Al17": [9.08, 5.54, 4.96], "Al18": [2.67, 10.23, 3.21], "Al19": [0.98, 4.23, 3.86], "Al20": [1.66, 1.98, 1.41], "Al21": [7.14, 1.62, 5.82], "Al22": [6.53, 9.28, 9.59], "Al23": [8.64, 0.31, 10.36], "Al24": [6.57, 4.61, 5.22], "Al25": [4.54, 7.04, 9.1], "Al26": [0.09, 7.11, 4.33], "Al27": [6.05, 2.32, 2.96], "Al28": [8.04, 5.15, 8.1], "O29": [1.95, 9.27, 10.18], "O30": [0.46, 5.68, 8.0], "O31": [9.19, 2.15, 3.0], "O32": [6.58, 2.79, 4.61], "O33": [3.12, 4.11, 4.31], "O34": [7.68, 5.02, 3.88], "O35": [10.85, 0.31, 4.79], "O36": [7.87, 5.13, 6.3], "O37": [8.77, 2.04, 11.02], "O38": [8.8, 9.84, 4.04], "O39": [9.01, 0.75, 8.56], "O40": [4.33, 9.93, 3.52], "O41": [2.69, 5.3, 6.7], "O42": [7.09, 3.27, 1.89], "O43": [9.29, 3.86, 8.23], "O44": [2.78, 7.23, 0.8], "O45": [4.39, 2.6, 2.6], "O46": [6.68, 2.18, 7.42], "O47": [2.12, 1.47, 8.75], "O48": [9.19, 9.67, 6.52], "O49": [2.08, 0.93, 2.95], "O50": [10.76, 4.17, 10.54], "O51": [5.41, 6.93, 7.6], "O52": [6.47, 0.67, 2.85], "O53": [2.1, 10.29, 4.94], "O54": [2.97, 2.56, 10.99], "O55": [4.42, 0.45, 9.49], "O56": [5.19, 3.97, 6.36], "O57": [4.92, 6.14, 10.51], "O58": [1.19, 8.13, 6.9], "O59": [0.13, 1.49, 0.96], "O60": [1.9, 1.23, 6.1], "O61": [2.02, 9.55, 1.78], "O62": [4.74, 0.02, 0.97], "O63": [0.26, 10.78, 8.01], "O64": [2.81, 6.72, 8.91], "O65": [0.75, 2.51, 4.41], "O66": [9.88, 6.75, 10.98], "O67": [11.14, 8.75, 4.73], "O68": [10.19, 6.49, 6.04], "O69": [4.82, 8.81, 9.49], "O70": [8.16, 4.76, 10.61], "O71": [8.91, 10.67, 1.36], "O72": [9.78, 6.63, 3.64], "O73": [10.52, 8.4, 8.78], "O74": [4.28, 3.05, 8.61], "O75": [5.27, 7.12, 1.75], "O76": [6.09, 2.35, 10.58], "O77": [10.08, 4.07, 4.4], "O78": [3.99, 8.23, 5.79], "O79": [9.46, 4.86, 1.74], "O80": [6.57, 9.38, 2.09], "O81": [3.86, 5.07, 1.9], "O82": [1.8, 3.55, 2.3], "O83": [0.22, 7.73, 1.23], "O84": [6.73, 8.28, 5.76], "O85": [7.4, 9.39, 8.09], "O86": [1.94, 4.03, 8.9], "O87": [8.38, 7.82, 1.85], "O88": [5.28, 6.05, 5.12], "O89": [7.28, 7.98, 10.51], "O90": [6.83, 10.92, 5.97], "O91": [6.76, 10.86, 10.44], "O92": [8.91, 6.65, 8.48], "O93": [9.09, 9.67, 10.1], "O94": [6.51, 4.49, 8.61], "O95": [1.26, 5.91, 4.01], "O96": [2.74, 9.84, 7.84], "O97": [8.93, 1.95, 5.95], "O98": [11.11, 2.34, 7.89], "Si99": [5.34, 7.43, 6.08], "Si100": [1.15, 1.21, 7.51], "Si101": [1.43, 0.9, 4.54], "Si102": [9.64, 5.13, 11.1], "Si103": [5.55, 0.85, 10.54], "Si104": [7.43, 9.55, 6.48], "Si105": [10.03, 9.82, 5.03], "Si106": [1.62, 8.35, 0.8], "Si107": [2.1, 5.53, 8.14], "Si108": [5.66, 3.39, 7.85], "Si109": [2.92, 2.74, 9.41], "Si110": [3.39, 3.83, 2.73], "Si111": [5.46, 10.49, 2.56], "Si112": [4.12, 6.33, 0.95], "N113": [3.86, 7.38, 4.06]}}, "gap_in_hse06_ev": 5.74, "gap_in_r2scan_ev": 4.62, "levels": [{"charges": "+1/0", "above_valence_edge_in_hse06_ev": 2.24, "below_conduction_edge_in_hse06_ev": 3.5, "above_valence_edge_in_r2scan_ev": 1.36}, {"charges": "0/−1", "above_valence_edge_in_hse06_ev": 2.85, "below_conduction_edge_in_hse06_ev": 2.89, "above_valence_edge_in_r2scan_ev": 1.97}, {"charges": "−1/−2", "above_valence_edge_in_hse06_ev": 3.09, "below_conduction_edge_in_hse06_ev": 2.65, "above_valence_edge_in_r2scan_ev": 2.11}], "vertical_levels": [{"from_charge": "+1", "to_charge": "0", "above_valence_edge_in_hse06_ev": 4.77, "below_conduction_edge_in_hse06_ev": 0.97}, {"from_charge": "0", "to_charge": "+1", "above_valence_edge_in_hse06_ev": -0.05, "below_conduction_edge_in_hse06_ev": 5.8, "notes_on_hse06": ["Here it lies within the valence band."]}, {"from_charge": "0", "to_charge": "−1", "above_valence_edge_in_hse06_ev": 5.94, "below_conduction_edge_in_hse06_ev": -0.19, "notes_on_hse06": ["Here it lies within the conduction band."]}, {"from_charge": "−1", "to_charge": "0", "above_valence_edge_in_hse06_ev": 1.12, "below_conduction_edge_in_hse06_ev": 4.62}], "u_by_charge_in_hse06_ev": {"0": 0.61, "−1": 0.24}, "states_in_hse06": [{"charge": "+1", "unpaired_electrons": 2, "carriers": "on or beside the defect", "lowest_of_the_charges_tried_at_fermi_levels": "below 2.24 eV", "formation_energy_in_hse06_ev": 1.56, "formation_energy_in_r2scan_ev": 2.26, "correction_included_in_hse06_ev": 0.35, "bonds_of_the_added_N": "O at 1.31 Å", "new_bonds_between_anions": ["O95–N113 at 1.31 Å"], "atoms_with_most_spin": [{"atom": "N113", "spin": 1.6}, {"atom": "O95", "spin": 0.29, "from_the_added_atom_angstrom": 1.3, "bonds": "N at 1.31, Al at 1.84, Al at 2.01 Å"}], "unpaired_electrons_tried_in_either_method": [0, 2], "starts": {"HSE06": 1, "r²SCAN": 26}, "largest_force_ev_per_angstrom": 0.022, "relaxed_positions_of_atoms_that_moved_over_0.15_angstrom": {"Al15": [8.37, 3.86, 2.72], "Al19": [1.1, 4.13, 3.95], "Al26": [-0.07, 7.29, 4.35], "O33": [3.01, 4.26, 4.27], "O67": [11.06, 8.88, 4.65], "O75": [5.38, 6.98, 1.77], "O77": [10.38, 4.14, 4.63], "O83": [0.31, 7.6, 1.24], "O95": [1.3, 6.13, 3.96], "N113": [2.42, 6.79, 3.93]}}, {"charge": "0", "unpaired_electrons": 1, "carriers": "on or beside the defect", "lowest_of_the_charges_tried_at_fermi_levels": "above 2.24 eV and below 2.85 eV", "formation_energy_in_hse06_ev": 3.81, "formation_energy_in_r2scan_ev": 3.62, "bonds_of_the_added_N": "O at 1.42, Al at 2.06 Å", "new_bonds_between_anions": ["O95–N113 at 1.42 Å"], "atoms_with_most_spin": [{"atom": "N113", "spin": 0.84}, {"atom": "O95", "spin": 0.12, "from_the_added_atom_angstrom": 1.4, "bonds": "N at 1.42, Al at 1.78, Al at 1.86 Å"}], "unpaired_electrons_tried_in_either_method": [1, 3], "starts": {"HSE06": 2, "r²SCAN": 30}, "largest_force_ev_per_angstrom": 0.029, "relaxed_positions_of_atoms_that_moved_over_0.15_angstrom": {"Al3": [3.76, 5.28, 5.43], "Al15": [8.36, 3.86, 2.76], "Al19": [1.14, 4.11, 3.98], "O41": [2.63, 5.01, 6.7], "O44": [2.97, 7.35, 0.79], "O46": [6.53, 2.22, 7.33], "O51": [5.6, 6.92, 7.61], "O56": [5.13, 4.14, 6.3], "O64": [2.93, 6.62, 8.79], "O72": [9.95, 6.54, 3.64], "O75": [5.43, 6.93, 1.78], "O77": [10.36, 4.11, 4.61], "O78": [4.15, 8.34, 5.96], "O83": [0.34, 7.56, 1.17], "O88": [5.37, 6.17, 5.07], "O95": [1.37, 5.96, 4.13], "Si99": [5.48, 7.48, 6.11], "Si108": [5.58, 3.47, 7.75], "N113": [2.47, 6.68, 4.66]}}, {"charge": "−1", "unpaired_electrons": 0, "carriers": "on or beside the defect", "lowest_of_the_charges_tried_at_fermi_levels": "above 2.85 eV and below 3.09 eV", "formation_energy_in_hse06_ev": 6.66, "formation_energy_in_r2scan_ev": 5.59, "correction_included_in_hse06_ev": 0.15, "bonds_of_the_added_N": "O at 1.51, Si at 1.69, Al at 1.78 Å", "new_bonds_between_anions": ["O78–N113 at 1.51 Å"], "other_minima": [{"uncorrected_energy_over_this_in_hse06_ev": 0.54, "unpaired_electrons": 2}], "unpaired_electrons_tried_in_either_method": [0, 2], "starts": {"HSE06": 2, "r²SCAN": 40}, "largest_force_ev_per_angstrom": 0.022, "relaxed_positions_of_atoms_that_moved_over_0.15_angstrom": {"Al3": [3.27, 5.9, 4.97], "Al13": [8.98, 2.26, 7.72], "Al19": [0.84, 4.19, 3.79], "Al24": [6.4, 4.65, 5.24], "Al25": [4.61, 7.08, 8.91], "O33": [3.64, 4.56, 3.96], "O41": [2.76, 5.25, 6.49], "O44": [2.96, 7.31, 0.77], "O46": [6.94, 2.24, 7.51], "O51": [5.76, 7.0, 7.62], "O56": [5.33, 3.92, 6.43], "O57": [5.09, 6.31, 10.33], "O64": [2.93, 6.65, 8.71], "O69": [4.86, 8.86, 9.34], "O72": [9.93, 6.53, 3.64], "O75": [5.38, 6.81, 1.76], "O78": [3.14, 7.69, 4.87], "O81": [3.73, 4.84, 1.3], "O83": [0.34, 7.58, 1.19], "O84": [6.91, 8.33, 5.74], "O85": [7.55, 9.43, 8.12], "O86": [2.03, 4.02, 8.77], "O95": [1.38, 5.82, 4.2], "Si99": [5.54, 7.43, 6.08], "Si107": [2.19, 5.48, 7.94], "Si110": [3.46, 3.9, 2.54], "Si112": [4.22, 6.27, 0.78], "N113": [4.08, 8.26, 5.91]}}, {"charge": "−2", "unpaired_electrons": 1, "carriers": "on or beside the defect", "lowest_of_the_charges_tried_at_fermi_levels": "above 3.09 eV", "formation_energy_in_hse06_ev": 9.75, "formation_energy_in_r2scan_ev": 7.71, "correction_included_in_hse06_ev": 0.69, "bonds_of_the_added_N": "Si at 1.73, Al at 1.86, Al at 2.07 Å", "atoms_with_most_spin": [{"atom": "N113", "spin": 0.84}], "other_minima": [{"uncorrected_energy_over_this_in_hse06_ev": 0.12, "unpaired_electrons": 1}], "unpaired_electrons_tried_in_either_method": [1], "starts": {"HSE06": 2, "r²SCAN": 28}, "largest_force_ev_per_angstrom": 0.04, "relaxed_positions_of_atoms_that_moved_over_0.15_angstrom": {"Al1": [8.21, 9.49, 2.56], "Al3": [2.85, 6.25, 4.93], "Al8": [3.49, 10.02, 9.25], "Al11": [2.43, 8.95, 6.05], "Al13": [9.01, 2.25, 7.77], "Al18": [2.41, 9.45, 3.36], "Al19": [0.72, 4.14, 3.79], "Al21": [7.12, 1.78, 5.91], "Al25": [4.54, 7.11, 8.89], "Al26": [0.25, 7.22, 4.37], "Al27": [5.92, 2.31, 3.05], "O30": [0.5, 5.65, 7.84], "O33": [3.61, 5.22, 3.76], "O38": [8.54, 10.06, 4.14], "O40": [4.14, 9.56, 3.43], "O41": [2.8, 5.36, 6.47], "O42": [7.04, 3.15, 1.96], "O44": [2.93, 7.31, 0.68], "O45": [4.31, 2.86, 2.81], "O46": [6.97, 2.33, 7.6], "O48": [9.12, 9.85, 6.57], "O51": [5.59, 7.03, 7.54], "O52": [6.05, 0.59, 2.98], "O56": [5.4, 3.93, 6.37], "O57": [5.09, 6.32, 10.27], "O61": [1.85, 9.47, 1.72], "O62": [4.63, -0.15, 0.93], "O64": [2.85, 6.69, 8.73], "O66": [9.72, 6.7, 11.04], "O67": [10.82, 8.83, 4.6], "O68": [10.12, 6.64, 5.98], "O70": [8.15, 4.63, 10.69], "O72": [10.1, 6.48, 3.56], "O75": [5.33, 6.83, 1.71], "O76": [6.07, 2.25, 10.72], "O78": [2.02, 7.86, 4.22], "O81": [3.7, 4.82, 1.17], "O82": [1.82, 3.67, 2.43], "O83": [0.29, 7.53, 0.97], "O84": [6.72, 8.55, 5.77], "O86": [2.03, 4.04, 8.73], "O87": [8.39, 7.8, 2.02], "O88": [5.81, 6.25, 4.96], "O90": [6.69, 11.1, 6.25], "O95": [1.16, 5.63, 4.49], "O96": [2.72, 9.76, 7.7], "Si99": [5.55, 7.4, 5.99], "Si104": [7.39, 9.73, 6.6], "Si105": [9.85, 9.95, 5.04], "Si106": [1.64, 8.3, 0.65], "Si107": [2.17, 5.51, 7.89], "Si108": [5.76, 3.52, 7.85], "Si110": [3.43, 4.17, 2.6], "Si111": [5.22, 10.34, 2.6], "Si112": [4.19, 6.27, 0.72], "N113": [3.88, 7.83, 5.77]}}], "notes_on_the_results": {"warnings": ["HSE06 often shares a hole between two O in silica, as at five of our six sites of Al there, where spin resonance finds it on one."]}}